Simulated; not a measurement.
{"formula": "CuCoF4", "space_group": "Cmmm", "property": "a calculation that gave no result", "of": {"calculation": "spin-polarised G₀W₀", "settings": {"start": "r²SCAN+U"}}, "method": {"name": "spin-polarised G₀W₀, for the crystal as relaxed in r²SCAN+U (U = 2.3 eV on Co)", "program": "VASP 6.6.1"}, "notes": ["The remaining notes are on the crystal's structure and ground state.", "r²SCAN+U can choose the wrong magnetic order, or give one to a crystal that really has none."], "caution": "The crystal's structure or ground state is in some doubt; see the notes after the results.", "structure": {"cell": {"a": 6.597, "b": 6.375, "c": 3.243}, "sites": [["Cu", "2a", 0, 0, 0], ["Co", "2c", 0.5, 0, 0.5], ["F", "4h", 0.2002, 0, 0.5], ["F", "4i", 0, 0.2969, 0]], "relaxed_in": "r²SCAN+U (U = 2.3 eV on Co)", "starting_structure": "a calculated one from the Open Quantum Materials Database"}, "ground_state": {"method": "r²SCAN+U", "program": "our DFT code", "energy_above_hull_meV_per_atom": 19, "magnetic_order": "ferrimagnetic"}, "notes_on_the_results": {"notes": ["In the starting functional the electrons settled in another magnetic state.", "The remaining notes are on the crystal's structure and ground state.", "The crystal has moments on Cu, which has no U, and in our tests on such compounds the gap in r²SCAN+U was typically a third of HSE06's."]}, "run_times": {"this_calculation": ["VASP, G₀W₀@r²SCAN+U quasiparticle energies with their ground state (6 atoms, 8 k-points, 192 bands, 100 eV screening cutoff, spin-polarised): 84 s on 16 vCPUs (AMD EPYC)."]}}